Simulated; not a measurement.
{"formula": "Ca2PdCu4As3", "space_group": "P-4m2", "property": "plasma frequency and Fermi velocity", "method": {"name": "r²SCAN", "program": "The DFT code and BoltzTraP2 26.3.1", "known_error": "In our tests on 28 metals, its plasma frequencies missed the measured ones by 13% in the median and were mostly too high, most of all in the magnets Fe and FeSn, at 1.7 and 2.6 times the measured."}, "notes": ["BoltzTraP2 interpolated the bands from 312 irreducible k-points. The sums over the Fermi surface are at 300 K, without spin–orbit coupling. The plasma frequency is Drude's, unscreened. All electrons are taken to have one mean free path λ, which isn't calculated. Correlations that make electrons heavier are left out."], "values": {"plasma_frequency_eV": 3.4, "rms_fermi_velocity_1e5_m_per_s": 5.76, "resistivity_times_mean_free_path_1e-16_ohm_m2": 27.7, "lowest_plasma_frequency_eV": 1.66, "highest_plasma_frequency_eV": 3.99, "resistivity_times_mean_free_path_along_best_axis_1e-16_ohm_m2": 21.4, "resistivity_times_mean_free_path_along_worst_axis_1e-16_ohm_m2": 67.4}, "structure": {"cell": {"a": 4.093, "c": 10.271}, "sites": [["Ca", "2g", 0, 0.5, 0.2518], ["Pd", "1a", 0, 0, 0], ["Cu", "1c", 0.5, 0.5, 0.5], ["Cu", "1d", 0, 0, 0.5], ["Cu", "2g", 0, 0.5, 0.8619], ["As", "1b", 0.5, 0.5, 0], ["As", "2g", 0, 0.5, 0.6354]], "relaxed_in": "r²SCAN", "starting_structure": "a calculated one from the Alexandria database"}, "ground_state": {"method": "r²SCAN", "program": "dft", "energy_above_hull_meV_per_atom": 63, "magnetic_order": "none"}, "notes_on_the_results": {"notes": ["The plasma frequency is 3.99 eV in the ab plane and 1.66 along c, with a root mean square of 3.40. On their own k-mesh, these sums have 0.23 states per eV and atom at the Fermi level.", "The resistivity times λ is 21.4 × 10⁻¹⁶ Ω m² in the ab plane and 67.4 along c, with a harmonic mean of 27.7."]}, "run_times": {"this_property": ["r²SCAN single point with band energies (10 atoms, 256 k-points, bands at 56 k-points): 20 s on 4 vCPUs (AMD EPYC).", "r²SCAN single point with band energies, 4 runs (10 atoms, 256 k-points): from 15 s (bands at 126 k-points) to 25 s (bands at 320 k-points) on 16 vCPUs (AMD EPYC), summing to 86 s.", "BoltzTraP2, band interpolation and Boltzmann transport, 3 runs (10 atoms, 5 bands): from 4 s (56 irreducible k-points) to 6 s (312 irreducible k-points) on 4 vCPUs (AMD EPYC), summing to 14 s.", "Together these used 25 vCPU-minutes."]}}